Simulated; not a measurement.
{"formula": "Rb6OsF12", "space_group": "R-3", "property": "effective masses", "method": {"name": "r²SCAN without spin–orbit coupling or phonons, as the bare bands' conductivity masses, averaged over each edge's carriers at 300 K", "program": "The DFT code and BoltzTraP2 26.3.1", "known_error": "Our tests don't cover masses that fail their checks, or that are from a gap under 0.1 eV."}, "notes": ["Carrier masses, by BoltzTraP2 on the DFT code's bands in r²SCAN without spin–orbit coupling, whose gap is 0.07 eV. They are averaged over the carriers in all of a band edge's valleys at 300 K, with one relaxation time. Below, k is in the reciprocal axes of the conventional cell. The figures in these notes are only a guide, and aren't given as values.", "Values are capped at 50 mₑ. A heavier mass is only rough, and the interpolation's noise can make it far too light.", "The remaining notes are on the crystal's structure and ground state.", "The magnetic orders were compared without spin–orbit coupling, which is strong on Os, and can change which is lowest.", "r²SCAN can choose the wrong magnetic order, or give one to a crystal that really has none."], "caution": "Some of these results are doubtful; see the notes after them.", "values": {"electron_mass_mₑ": null, "hole_mass_mₑ": null}, "structure": {"cell": {"a": 12.04, "c": 11.048}, "sites": [["Rb", "18f", 0.027, 0.2351, 0.6434], ["Os", "3a", 0, 0, 0], ["F", "18f", 0.0201, 0.1379, 0.9023], ["F", "18f", 0.0207, 0.2266, 0.3959]], "relaxed_in": "r²SCAN", "starting_structure": "a calculated one from the Alexandria database"}, "ground_state": {"method": "r²SCAN", "program": "dft", "energy_above_hull_meV_per_atom": 89, "magnetic_order": "ferromagnetic", "kind_of_order_is_decided_in_this_method": false}, "notes_on_the_results": {"notes": ["Electrons, whose edge lies at Γ: 2100 mₑ in the ab plane and 4500 along c, with a harmonic mean of 2500. Their band comes within 0.02 eV of that edge at the zone-boundary point k = (0.5, 0.5, 0), where the gap counts as direct. Their density-of-states mass, that of one band with both spins which would hold as many carriers as all their valleys do, is 17.1 mₑ. At the edge's own wavevector, the next band of its spin lies 2.01 eV higher. Among the states within 0.1 eV of the edge, that vertical distance falls to about 1.99 eV. The other spin's edge lies about 4.71 eV higher.", "Holes, whose edge lies at the zone-boundary point k = (0.5, 0.5, 0): 25.1 mₑ in the ab plane and 250 along c, with a harmonic mean of 35.8. Their density-of-states mass, that of one band with both spins which would hold as many carriers as all their valleys do, is 17.2 mₑ. At the edge's own wavevector, the next band of its spin lies 0.06 eV lower. Among the states within 0.1 eV of the edge, that vertical distance falls to zero. The other spin's edge lies about 0.23 eV lower.", "With a gap under 0.1 eV the masses are unsure, since a slight error in the levels could close it, or change a light mass greatly.", "The remaining notes are on the crystal's structure and ground state.", "The magnetic order is undecided, since the lowest states are too close to rank with confidence. The spins lie 7.9 Å or more apart and hardly couple, so they would be paramagnetic at all but the lowest temperatures.", "The Os ions lie on a symmetry axis and, by a rough count from the net moment, may have their d level partly filled. Uniform strains that split it led to no clearly lower state, but no run started from a Jahn–Teller distortion that alternates from ion to ion. So r²SCAN could have missed a gap that needs such a distortion, or an order of the orbitals or charges.", "Without a U, the gap in r²SCAN of a compound with moments on an open d shell can be several times too narrow."]}, "run_times": {"this_property": ["r²SCAN single point with band energies, 5 runs (19 atoms, 224 k-points, spin-polarised): from 44 s (bands at 136 k-points) to 3.0 min (bands at 320 k-points) on 16 vCPUs (Intel Xeon), summing to 7.7 min.", "BoltzTraP2, band interpolation and Boltzmann transport (19 atoms, 19 bands, 122 irreducible k-points): 4 s on 4 vCPUs (Intel Xeon).", "Together these used 2.1 vCPU-hours."]}}